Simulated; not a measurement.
{"series": "Dopants on 3.12% of the Ge sites of SiGe (7.3×10²⁰ cm⁻³)", "what_changes": "the dopant", "about": "These values are gathered from the members' own records, and the series may have further members that aren't given here. A pair of members is compared in the methods that have both. The methods disagree on it if two put it in opposite orders, each by more than any stated margin, and it's otherwise too close to tell if one is within that margin. Signs are counted likewise. A percentage is null where the mean size is within the margin. Agreement between methods doesn't show that they're right.", "quantities": [{"quantity": "free electrons for each dopant, with holes negative", "methods_and_checks": ["Plane-wave PAW calculations in VASP 6.6.1 (our patched build) of ordered supercells with the undoped lattice, on r²SCAN's structures (with rVV10 in a layered host), with no spin–orbit coupling. Our own script unfolds their bands onto the host's."], "members": [{"member": "Be", "HSE06": -2.0, "r²SCAN": -2.0, "TASK": -2.0, "LAK": -2.0}, {"member": "B", "HSE06": -1.0, "r²SCAN": -1.0, "TASK": -1.0, "LAK": -1.0}, {"member": "C", "note": "In HSE06, r²SCAN, TASK and LAK other states lie between the host's edges, so the cell's own gap is narrower.", "HSE06": 0.0, "r²SCAN": 0.0, "TASK": 0.0, "LAK": 0.0}, {"member": "N", "note": "It lowers its site's symmetry to the point group 3m. In HSE06, r²SCAN, TASK and LAK it has a moment. In HSE06, r²SCAN, TASK and LAK a band edge isn't well defined.", "HSE06": 0.0, "r²SCAN": 0.0, "TASK": 0.0, "LAK": 0.0}, {"member": "O", "note": "It lowers its site's symmetry to the point group mm2. In r²SCAN and TASK a band edge isn't well defined. In HSE06 and LAK other states lie between the host's edges, so the cell's own gap is narrower.", "HSE06": 0.0, "r²SCAN": 0.0, "TASK": 0.0, "LAK": 0.0}, {"member": "Mg", "note": "In HSE06, r²SCAN, TASK and LAK it has a moment. In HSE06, r²SCAN, TASK and LAK its carriers are neither clearly free nor clearly bound. In HSE06, r²SCAN, TASK and LAK a band edge isn't well defined."}, {"member": "Al", "HSE06": -1.0, "r²SCAN": -1.0, "TASK": -1.0, "LAK": -1.0}, {"member": "P", "HSE06": 1.0, "r²SCAN": 1.0, "TASK": 1.0, "LAK": 1.0}, {"member": "S", "note": "Another site or form lies close, and the other methods might prefer it. In HSE06, r²SCAN, TASK and LAK its carriers are neither clearly free nor clearly bound. In HSE06, r²SCAN, TASK and LAK a band edge isn't well defined."}, {"member": "V", "note": "In HSE06, r²SCAN, TASK and LAK it has a moment. In TASK a band edge isn't well defined. In LAK it mixes so much with the band that its mass is rough.", "HSE06": -1.0, "r²SCAN": -1.0, "TASK": -1.0, "LAK": -1.0}, {"member": "Mn", "note": "In HSE06, r²SCAN, TASK and LAK it has a moment. In r²SCAN, TASK and LAK its carriers are neither clearly free nor clearly bound. In HSE06, r²SCAN, TASK and LAK a band edge isn't well defined.", "HSE06": 0.0}, {"member": "Zn", "note": "In HSE06, r²SCAN, TASK and LAK its effect on the Fermi level is uncertain. In TASK and LAK it mixes so much with the band that its mass is rough.", "HSE06": -2.0, "r²SCAN": -2.0, "TASK": -2.0, "LAK": -2.0}, {"member": "Ga", "HSE06": -1.0, "r²SCAN": -1.0, "TASK": -1.0, "LAK": -1.0}, {"member": "Se", "note": "In HSE06, r²SCAN, TASK and LAK its carriers are neither clearly free nor clearly bound. In HSE06, r²SCAN, TASK and LAK a band edge isn't well defined."}, {"member": "Cd", "note": "In HSE06 and LAK it has a moment. In HSE06 and LAK its carriers are neither clearly free nor clearly bound. In HSE06 and LAK a band edge isn't well defined.", "r²SCAN": -2.0, "TASK": -2.0}, {"member": "In", "HSE06": -1.0, "r²SCAN": -1.0, "TASK": -1.0, "LAK": -1.0}, {"member": "Sn", "HSE06": 0.0, "r²SCAN": 0.0, "TASK": 0.0, "LAK": 0.0}, {"member": "Sb", "HSE06": 1.0, "r²SCAN": 1.0, "TASK": 1.0, "LAK": 1.0}, {"member": "Tl", "HSE06": -1.0, "r²SCAN": -1.0, "TASK": -1.0, "LAK": -1.0}, {"member": "Pb", "HSE06": 0.0, "r²SCAN": 0.0, "TASK": 0.0, "LAK": 0.0}, {"member": "Bi", "note": "In TASK and LAK it mixes so much with the band that its mass is rough.", "HSE06": 1.0, "r²SCAN": 1.0, "TASK": 1.0, "LAK": 1.0}], "agreement": {"margin": 0.15, "all methods": {"on_each_member's_sign": {"agree": 12, "disagree": 0, "too_close_to_tell": 5}, "on_each_pair's_order": {"agree": 105, "disagree": 0, "too_close_to_tell": 31}}, "r²SCAN against HSE06": {"on_each_member's_sign": {"agree": 11, "disagree": 0, "too_close_to_tell": 5}, "on_each_pair's_order": {"agree": 91, "disagree": 0, "too_close_to_tell": 29}, "mean_difference": 0.0, "mean_absolute_difference_as_percent_of_the_mean_size": 0.0, "mean_absolute_difference_in_changes_between_members_as_percent_of_their_mean_size": 0.0}, "TASK against HSE06": {"on_each_member's_sign": {"agree": 11, "disagree": 0, "too_close_to_tell": 5}, "on_each_pair's_order": {"agree": 91, "disagree": 0, "too_close_to_tell": 29}, "mean_difference": 0.0, "mean_absolute_difference_as_percent_of_the_mean_size": 0.0, "mean_absolute_difference_in_changes_between_members_as_percent_of_their_mean_size": 0.0}, "LAK against HSE06": {"on_each_member's_sign": {"agree": 11, "disagree": 0, "too_close_to_tell": 5}, "on_each_pair's_order": {"agree": 91, "disagree": 0, "too_close_to_tell": 29}, "mean_difference": 0.0, "mean_absolute_difference_as_percent_of_the_mean_size": 0.0, "mean_absolute_difference_in_changes_between_members_as_percent_of_their_mean_size": 0.0}}}, {"quantity": "the change in the gap between the host's band edges, at the undoped lattice, in eV", "methods_and_checks": ["Plane-wave PAW calculations in VASP 6.6.1 (our patched build) of ordered supercells with the undoped lattice, on r²SCAN's structures (with rVV10 in a layered host), with no spin–orbit coupling. Our own script unfolds their bands onto the host's. None of these functionals has the carriers' dynamical screening, which narrows a real doped crystal's gap, and only the hybrid has part of their exchange. The gap's narrowing by carriers missed our check: for Si in β-Ga₂O₃ and Zn in GaAs, HSE06 gave only about 12% of that inferred from measurements, and the meta-GGAs about 5%. For 11 isovalent dopants in tetrahedral hosts and In₂O₃, HSE06's change of gap, with the lattice free, always had the measured sign, and a median error of 0.02 eV, or 18% (15 to 34% in the meta-GGAs). It missed our check on the differences between one host's dopants. The array's shape matters. For 147 dopants in two shapes of cell, scaled to one concentration, r²SCAN's change of gap differed by a median of 0.012 eV (28% of it), and for one in ten by over 0.04 eV, or more than its own size. The edges are the host's own, at Γ and at 0.83 of the way from Γ to X, and each is the mean of any states that the dopant splits, at one k-point of the cell. Its own states, a split-off one or another valley may lie further into the gap."], "members": [{"member": "Be", "HSE06": -0.133, "r²SCAN": -0.083, "TASK": -0.105, "LAK": -0.092}, {"member": "B", "HSE06": -0.041, "r²SCAN": -0.017, "TASK": -0.026, "LAK": -0.019}, {"member": "C", "note": "In HSE06, r²SCAN, TASK and LAK other states lie between the host's edges, so the cell's own gap is narrower.", "HSE06": -0.024, "r²SCAN": -0.027, "TASK": -0.045, "LAK": -0.034}, {"member": "N", "note": "It lowers its site's symmetry to the point group 3m. In HSE06, r²SCAN, TASK and LAK it has a moment. In HSE06, r²SCAN, TASK and LAK a band edge isn't well defined."}, {"member": "O", "note": "It lowers its site's symmetry to the point group mm2. In r²SCAN and TASK a band edge isn't well defined. In HSE06 and LAK other states lie between the host's edges, so the cell's own gap is narrower.", "HSE06": 0.088, "LAK": 0.055}, {"member": "Mg", "note": "In HSE06, r²SCAN, TASK and LAK it has a moment. In HSE06, r²SCAN, TASK and LAK its carriers are neither clearly free nor clearly bound. In HSE06, r²SCAN, TASK and LAK a band edge isn't well defined."}, {"member": "Al", "HSE06": -0.071, "r²SCAN": -0.047, "TASK": -0.058, "LAK": -0.05}, {"member": "P", "HSE06": -0.018, "r²SCAN": -0.011, "TASK": -0.029, "LAK": -0.014}, {"member": "S", "note": "Another site or form lies close, and the other methods might prefer it. In HSE06, r²SCAN, TASK and LAK its carriers are neither clearly free nor clearly bound. In HSE06, r²SCAN, TASK and LAK a band edge isn't well defined."}, {"member": "V", "note": "In HSE06, r²SCAN, TASK and LAK it has a moment. In TASK a band edge isn't well defined. In LAK it mixes so much with the band that its mass is rough.", "HSE06": 0.085, "r²SCAN": 0.137, "LAK": 0.107}, {"member": "Mn", "note": "In HSE06, r²SCAN, TASK and LAK it has a moment. In r²SCAN, TASK and LAK its carriers are neither clearly free nor clearly bound. In HSE06, r²SCAN, TASK and LAK a band edge isn't well defined."}, {"member": "Zn", "note": "In HSE06, r²SCAN, TASK and LAK its effect on the Fermi level is uncertain. In TASK and LAK it mixes so much with the band that its mass is rough.", "HSE06": -0.218, "r²SCAN": -0.164, "TASK": -0.185, "LAK": -0.18}, {"member": "Ga", "HSE06": -0.071, "r²SCAN": -0.047, "TASK": -0.055, "LAK": -0.052}, {"member": "Se", "note": "In HSE06, r²SCAN, TASK and LAK its carriers are neither clearly free nor clearly bound. In HSE06, r²SCAN, TASK and LAK a band edge isn't well defined."}, {"member": "Cd", "note": "In HSE06 and LAK it has a moment. In HSE06 and LAK its carriers are neither clearly free nor clearly bound. In HSE06 and LAK a band edge isn't well defined.", "r²SCAN": -0.265, "TASK": -0.296}, {"member": "In", "HSE06": -0.127, "r²SCAN": -0.104, "TASK": -0.118, "LAK": -0.115}, {"member": "Sn", "HSE06": -0.023, "r²SCAN": -0.023, "TASK": -0.028, "LAK": -0.025}, {"member": "Sb", "HSE06": -0.03, "r²SCAN": -0.013, "TASK": -0.032, "LAK": -0.014}, {"member": "Tl", "HSE06": -0.16, "r²SCAN": -0.136, "TASK": -0.152, "LAK": -0.156}, {"member": "Pb", "HSE06": -0.05, "r²SCAN": -0.048, "TASK": -0.056, "LAK": -0.054}, {"member": "Bi", "note": "In TASK and LAK it mixes so much with the band that its mass is rough.", "HSE06": -0.072, "r²SCAN": -0.05, "TASK": -0.09, "LAK": -0.063}], "agreement": {"margin": 0.01, "all methods": {"on_each_member's_sign": {"agree": 16, "disagree": 0}, "on_each_pair's_order": {"agree": 98, "disagree": 1, "too_close_to_tell": 19}}, "r²SCAN against HSE06": {"on_each_member's_sign": {"agree": 14, "disagree": 0}, "on_each_pair's_order": {"agree": 73, "disagree": 0, "too_close_to_tell": 18}, "mean_difference": 0.0229, "mean_absolute_difference_as_percent_of_the_mean_size": 29.0, "mean_absolute_difference_in_changes_between_members_as_percent_of_their_mean_size": 25.3}, "LAK against HSE06": {"on_each_member's_sign": {"agree": 15, "disagree": 0}, "on_each_pair's_order": {"agree": 86, "disagree": 1, "too_close_to_tell": 18}, "mean_difference": 0.0106, "mean_absolute_difference_as_percent_of_the_mean_size": 21.2, "mean_absolute_difference_in_changes_between_members_as_percent_of_their_mean_size": 23.1}, "TASK against HSE06": {"on_each_member's_sign": {"agree": 13, "disagree": 0}, "on_each_pair's_order": {"agree": 60, "disagree": 1, "too_close_to_tell": 17}, "mean_difference": 0.00454, "mean_absolute_difference_as_percent_of_the_mean_size": 17.8, "mean_absolute_difference_in_changes_between_members_as_percent_of_their_mean_size": 28.6}}}, {"quantity": "the change in the gap once the lattice is free, in eV", "methods_and_checks": ["Plane-wave PAW calculations in VASP 6.6.1 (our patched build) of ordered supercells with the undoped lattice, on r²SCAN's structures (with rVV10 in a layered host), with no spin–orbit coupling. Our own script unfolds their bands onto the host's. None of these functionals has the carriers' dynamical screening, which narrows a real doped crystal's gap, and only the hybrid has part of their exchange. The gap's narrowing by carriers missed our check: for Si in β-Ga₂O₃ and Zn in GaAs, HSE06 gave only about 12% of that inferred from measurements, and the meta-GGAs about 5%. For 11 isovalent dopants in tetrahedral hosts and In₂O₃, HSE06's change of gap, with the lattice free, always had the measured sign, and a median error of 0.02 eV, or 18% (15 to 34% in the meta-GGAs). It missed our check on the differences between one host's dopants. The array's shape matters. For 147 dopants in two shapes of cell, scaled to one concentration, r²SCAN's change of gap differed by a median of 0.012 eV (28% of it), and for one in ten by over 0.04 eV, or more than its own size. The edges are the host's own, at Γ and at 0.83 of the way from Γ to X, and each is the mean of any states that the dopant splits, at one k-point of the cell. Its own states, a split-off one or another valley may lie further into the gap. To that is added the undoped host's change of gap, in r²SCAN, under the strain that would free the doped cell."], "members": [{"member": "Be", "HSE06": -0.144, "r²SCAN": -0.094, "TASK": -0.116, "LAK": -0.103}, {"member": "B", "HSE06": -0.065, "r²SCAN": -0.041, "TASK": -0.051, "LAK": -0.043}, {"member": "C", "note": "In HSE06, r²SCAN, TASK and LAK other states lie between the host's edges, so the cell's own gap is narrower.", "HSE06": -0.055, "r²SCAN": -0.058, "TASK": -0.076, "LAK": -0.065}, {"member": "N", "note": "It lowers its site's symmetry to the point group 3m. In HSE06, r²SCAN, TASK and LAK it has a moment. In HSE06, r²SCAN, TASK and LAK a band edge isn't well defined."}, {"member": "O", "note": "It lowers its site's symmetry to the point group mm2. In r²SCAN and TASK a band edge isn't well defined. In HSE06 and LAK other states lie between the host's edges, so the cell's own gap is narrower.", "HSE06": 0.073, "LAK": 0.04}, {"member": "Mg", "note": "In HSE06, r²SCAN, TASK and LAK it has a moment. In HSE06, r²SCAN, TASK and LAK its carriers are neither clearly free nor clearly bound. In HSE06, r²SCAN, TASK and LAK a band edge isn't well defined."}, {"member": "Al", "HSE06": -0.067, "r²SCAN": -0.043, "TASK": -0.054, "LAK": -0.046}, {"member": "P", "HSE06": -0.027, "r²SCAN": -0.019, "TASK": -0.037, "LAK": -0.022}, {"member": "S", "note": "Another site or form lies close, and the other methods might prefer it. In HSE06, r²SCAN, TASK and LAK its carriers are neither clearly free nor clearly bound. In HSE06, r²SCAN, TASK and LAK a band edge isn't well defined."}, {"member": "V", "note": "In HSE06, r²SCAN, TASK and LAK it has a moment. In TASK a band edge isn't well defined. In LAK it mixes so much with the band that its mass is rough.", "HSE06": 0.09, "r²SCAN": 0.143, "LAK": 0.112}, {"member": "Mn", "note": "In HSE06, r²SCAN, TASK and LAK it has a moment. In r²SCAN, TASK and LAK its carriers are neither clearly free nor clearly bound. In HSE06, r²SCAN, TASK and LAK a band edge isn't well defined."}, {"member": "Zn", "note": "In HSE06, r²SCAN, TASK and LAK its effect on the Fermi level is uncertain. In TASK and LAK it mixes so much with the band that its mass is rough.", "HSE06": -0.219, "r²SCAN": -0.165, "TASK": -0.185, "LAK": -0.181}, {"member": "Ga", "HSE06": -0.071, "r²SCAN": -0.047, "TASK": -0.054, "LAK": -0.051}, {"member": "Se", "note": "In HSE06, r²SCAN, TASK and LAK its carriers are neither clearly free nor clearly bound. In HSE06, r²SCAN, TASK and LAK a band edge isn't well defined."}, {"member": "Cd", "note": "In HSE06 and LAK it has a moment. In HSE06 and LAK its carriers are neither clearly free nor clearly bound. In HSE06 and LAK a band edge isn't well defined.", "r²SCAN": -0.255, "TASK": -0.286}, {"member": "In", "HSE06": -0.114, "r²SCAN": -0.092, "TASK": -0.106, "LAK": -0.103}, {"member": "Sn", "HSE06": -0.011, "r²SCAN": -0.011, "TASK": -0.016, "LAK": -0.013}, {"member": "Sb", "HSE06": -0.02, "r²SCAN": -0.004, "TASK": -0.022, "LAK": -0.004}, {"member": "Tl", "HSE06": -0.147, "r²SCAN": -0.123, "TASK": -0.139, "LAK": -0.142}, {"member": "Pb", "HSE06": -0.034, "r²SCAN": -0.032, "TASK": -0.041, "LAK": -0.039}, {"member": "Bi", "note": "In TASK and LAK it mixes so much with the band that its mass is rough.", "HSE06": -0.057, "r²SCAN": -0.035, "TASK": -0.075, "LAK": -0.048}], "agreement": {"margin": 0.01, "all methods": {"on_each_member's_sign": {"agree": 15, "disagree": 0, "too_close_to_tell": 1}, "on_each_pair's_order": {"agree": 99, "disagree": 3, "too_close_to_tell": 16}}, "r²SCAN against HSE06": {"on_each_member's_sign": {"agree": 13, "disagree": 0, "too_close_to_tell": 1}, "on_each_pair's_order": {"agree": 74, "disagree": 2, "too_close_to_tell": 15}, "mean_difference": 0.0229, "mean_absolute_difference_as_percent_of_the_mean_size": 29.1, "mean_absolute_difference_in_changes_between_members_as_percent_of_their_mean_size": 25.7}, "LAK against HSE06": {"on_each_member's_sign": {"agree": 14, "disagree": 0, "too_close_to_tell": 1}, "on_each_pair's_order": {"agree": 86, "disagree": 2, "too_close_to_tell": 17}, "mean_difference": 0.0107, "mean_absolute_difference_as_percent_of_the_mean_size": 21.8, "mean_absolute_difference_in_changes_between_members_as_percent_of_their_mean_size": 23.7}, "TASK against HSE06": {"on_each_member's_sign": {"agree": 13, "disagree": 0}, "on_each_pair's_order": {"agree": 62, "disagree": 3, "too_close_to_tell": 13}, "mean_difference": 0.00454, "mean_absolute_difference_as_percent_of_the_mean_size": 17.9, "mean_absolute_difference_in_changes_between_members_as_percent_of_their_mean_size": 29.5}}}, {"quantity": "the Fermi level's depth into the valence band, in eV", "methods_and_checks": ["Plane-wave PAW calculations in VASP 6.6.1 (our patched build) of ordered supercells with the undoped lattice, on r²SCAN's structures (with rVV10 in a layered host), with no spin–orbit coupling. Our own script unfolds their bands onto the host's. The rise of the absorption edge, or of the Fermi level over the valence edge, missed our check: for 10 donors in oxides and GaN, HSE06's was always above the measured one, by a median of 0.24 eV, or 82%, and the meta-GGAs' by 0.23 to 0.29 eV. It had the right order in 39 of the 41 pairs of one lab's samples that differ by over 0.05 eV. Between two shapes of cell, for 120 donors and acceptors in r²SCAN, the dopant's effect on the Fermi level differed by a median of 0.006 eV (2% of its depth), and for one in ten by over 0.04 eV (9%). Its effect on the mass differed by under 4% of the mass for nine in ten."], "members": [{"member": "Be", "HSE06": 0.433, "TASK": 0.474, "LAK": 0.414}, {"member": "B", "HSE06": 0.289, "TASK": 0.322, "LAK": 0.283}, {"member": "Al", "HSE06": 0.283, "TASK": 0.315, "LAK": 0.276}, {"member": "V", "note": "In HSE06, r²SCAN, TASK and LAK it has a moment. In TASK a band edge isn't well defined. In LAK it mixes so much with the band that its mass is rough.", "HSE06": 0.186, "LAK": 0.184}, {"member": "Zn", "note": "In HSE06, r²SCAN, TASK and LAK its effect on the Fermi level is uncertain. In TASK and LAK it mixes so much with the band that its mass is rough.", "HSE06": 0.412, "TASK": 0.43, "LAK": 0.391}, {"member": "Ga", "HSE06": 0.289, "TASK": 0.322, "LAK": 0.281}, {"member": "In", "HSE06": 0.276, "TASK": 0.306, "LAK": 0.265}, {"member": "Tl", "HSE06": 0.272, "TASK": 0.303, "LAK": 0.26}]}, {"quantity": "the holes' optical mass, in free electron masses", "methods_and_checks": ["Plane-wave PAW calculations in VASP 6.6.1 (our patched build) of ordered supercells with the undoped lattice, on r²SCAN's structures (with rVV10 in a layered host), with no spin–orbit coupling. Our own script unfolds their bands onto the host's. The masses missed our check against measured plasma energies: for 10 pairs of host and dopant, HSE06's median error was 32%, and the meta-GGAs' 19 to 34%. In HSE06, Mo in In₂O₃ got no mass, and counts as a miss. P in Ge was within 1%, Sn in In₂O₃ about 10% too light, C in GaAs 45% too heavy, and Nb in SrTiO₃ 65% too light. Two labs' masses for Al in ZnO themselves differ by a factor of 1.8. Between two shapes of cell, for 120 donors and acceptors in r²SCAN, the dopant's effect on the Fermi level differed by a median of 0.006 eV (2% of its depth), and for one in ten by over 0.04 eV (9%). Its effect on the mass differed by under 4% of the mass for nine in ten."], "members": [{"member": "Be", "HSE06": 0.343, "r²SCAN": 0.347, "TASK": 0.322, "LAK": 0.366}, {"member": "B", "HSE06": 0.319, "r²SCAN": 0.316, "TASK": 0.291, "LAK": 0.333}, {"member": "Al", "HSE06": 0.32, "r²SCAN": 0.318, "TASK": 0.294, "LAK": 0.335}, {"member": "V", "note": "In HSE06, r²SCAN, TASK and LAK it has a moment. In TASK a band edge isn't well defined. In LAK it mixes so much with the band that its mass is rough.", "HSE06": 0.43, "LAK": 0.474}, {"member": "Zn", "note": "In HSE06, r²SCAN, TASK and LAK its effect on the Fermi level is uncertain. In TASK and LAK it mixes so much with the band that its mass is rough.", "HSE06": 0.352, "r²SCAN": 0.356, "TASK": 0.331, "LAK": 0.381}, {"member": "Ga", "HSE06": 0.315, "r²SCAN": 0.313, "TASK": 0.289, "LAK": 0.33}, {"member": "In", "HSE06": 0.321, "r²SCAN": 0.318, "TASK": 0.295, "LAK": 0.338}, {"member": "Tl", "HSE06": 0.32, "r²SCAN": 0.317, "TASK": 0.294, "LAK": 0.337}], "agreement": {"margin": 0.03, "all methods": {"on_each_member's_sign": {"agree": 8, "disagree": 0}, "on_each_pair's_order": {"agree": 12, "disagree": 0, "too_close_to_tell": 16}}, "LAK against HSE06": {"on_each_member's_sign": {"agree": 8, "disagree": 0}, "on_each_pair's_order": {"agree": 12, "disagree": 0, "too_close_to_tell": 16}, "mean_difference": 0.0218, "mean_absolute_difference_as_percent_of_the_mean_size": 6.4, "mean_absolute_difference_in_changes_between_members_as_percent_of_their_mean_size": 29.2}, "r²SCAN against HSE06": {"on_each_member's_sign": {"agree": 7, "disagree": 0}, "on_each_pair's_order": {"agree": 5, "disagree": 0, "too_close_to_tell": 16}, "mean_difference": -0.000714, "mean_absolute_difference_as_percent_of_the_mean_size": 0.9, "mean_absolute_difference_in_changes_between_members_as_percent_of_their_mean_size": null}, "TASK against HSE06": {"on_each_member's_sign": {"agree": 7, "disagree": 0}, "on_each_pair's_order": {"agree": 5, "disagree": 0, "too_close_to_tell": 16}, "mean_difference": -0.0249, "mean_absolute_difference_as_percent_of_the_mean_size": 7.6, "mean_absolute_difference_in_changes_between_members_as_percent_of_their_mean_size": null}}}, {"quantity": "the holes' optical mass over that of the undoped host's rigid bands with as many, less one, in %", "methods_and_checks": ["Plane-wave PAW calculations in VASP 6.6.1 (our patched build) of ordered supercells with the undoped lattice, on r²SCAN's structures (with rVV10 in a layered host), with no spin–orbit coupling. Our own script unfolds their bands onto the host's. Between two shapes of cell, for 120 donors and acceptors in r²SCAN, the dopant's effect on the Fermi level differed by a median of 0.006 eV (2% of its depth), and for one in ten by over 0.04 eV (9%). Its effect on the mass differed by under 4% of the mass for nine in ten."], "members": [{"member": "Be", "HSE06": 0.0, "r²SCAN": 1.0, "TASK": 2.0, "LAK": 2.0}, {"member": "B", "HSE06": 0.0, "r²SCAN": 1.0, "TASK": 1.0, "LAK": 1.0}, {"member": "Al", "HSE06": 1.0, "r²SCAN": 2.0, "TASK": 2.0, "LAK": 2.0}, {"member": "V", "note": "In HSE06, r²SCAN, TASK and LAK it has a moment. In TASK a band edge isn't well defined. In LAK it mixes so much with the band that its mass is rough.", "HSE06": 35.0, "LAK": 44.0}, {"member": "Zn", "note": "In HSE06, r²SCAN, TASK and LAK its effect on the Fermi level is uncertain. In TASK and LAK it mixes so much with the band that its mass is rough.", "HSE06": 2.0, "r²SCAN": 4.0, "TASK": 4.0, "LAK": 6.0}, {"member": "Ga", "HSE06": -1.0, "r²SCAN": 0.0, "TASK": 0.0, "LAK": 0.0}, {"member": "In", "HSE06": 1.0, "r²SCAN": 2.0, "TASK": 2.0, "LAK": 3.0}, {"member": "Tl", "HSE06": 1.0, "r²SCAN": 2.0, "TASK": 2.0, "LAK": 3.0}], "agreement": {"margin": 8.0, "all methods": {"on_each_member's_sign": {"agree": 1, "disagree": 0, "too_close_to_tell": 7}, "on_each_pair's_order": {"agree": 7, "disagree": 0, "too_close_to_tell": 21}}, "LAK against HSE06": {"on_each_member's_sign": {"agree": 1, "disagree": 0, "too_close_to_tell": 7}, "on_each_pair's_order": {"agree": 7, "disagree": 0, "too_close_to_tell": 21}, "mean_difference": 2.75, "mean_absolute_difference_as_percent_of_the_mean_size": null, "mean_absolute_difference_in_changes_between_members_as_percent_of_their_mean_size": 27.9}, "r²SCAN against HSE06": {"on_each_member's_sign": {"agree": 0, "disagree": 0, "too_close_to_tell": 7}, "on_each_pair's_order": {"agree": 0, "disagree": 0, "too_close_to_tell": 21}, "mean_difference": 1.14, "mean_absolute_difference_as_percent_of_the_mean_size": null, "mean_absolute_difference_in_changes_between_members_as_percent_of_their_mean_size": null}, "TASK against HSE06": {"on_each_member's_sign": {"agree": 0, "disagree": 0, "too_close_to_tell": 7}, "on_each_pair's_order": {"agree": 0, "disagree": 0, "too_close_to_tell": 21}, "mean_difference": 1.29, "mean_absolute_difference_as_percent_of_the_mean_size": null, "mean_absolute_difference_in_changes_between_members_as_percent_of_their_mean_size": null}}}, {"quantity": "the lattice's mean linear strain over the dopants' density, in Å³", "methods_and_checks": ["r²SCAN in VASP 6.6.1 (our patched build): the stress of an ordered supercell, relaxed at the undoped lattice, over the host's stiffness. Against measured lattices, for 17 dopants in Si, Ge, diamond, GaAs, GaSb and two oxides, the median error in the strain over the dopants' density was 0.25 Å³, or 9%, with every sign right, which passed our check. In those oxides, Nb's in SrTiO₃ was 1% too large, and Sn's in In₂O₃ 37% too small. It has no layered host."], "members": [{"member": "Be", "r²SCAN": -3.25}, {"member": "B", "r²SCAN": -7.14}, {"member": "C", "note": "In HSE06, r²SCAN, TASK and LAK other states lie between the host's edges, so the cell's own gap is narrower.", "r²SCAN": -9.18}, {"member": "N", "note": "It lowers its site's symmetry to the point group 3m. In HSE06, r²SCAN, TASK and LAK it has a moment. In HSE06, r²SCAN, TASK and LAK a band edge isn't well defined.", "r²SCAN": -6.5}, {"member": "O", "note": "It lowers its site's symmetry to the point group mm2. In r²SCAN and TASK a band edge isn't well defined. In HSE06 and LAK other states lie between the host's edges, so the cell's own gap is narrower.", "r²SCAN": -4.55}, {"member": "Mg", "note": "In HSE06, r²SCAN, TASK and LAK it has a moment. In HSE06, r²SCAN, TASK and LAK its carriers are neither clearly free nor clearly bound. In HSE06, r²SCAN, TASK and LAK a band edge isn't well defined.", "r²SCAN": 3.55}, {"member": "Al", "r²SCAN": 1.18}, {"member": "P", "r²SCAN": -2.49}, {"member": "S", "note": "Another site or form lies close, and the other methods might prefer it. In HSE06, r²SCAN, TASK and LAK its carriers are neither clearly free nor clearly bound. In HSE06, r²SCAN, TASK and LAK a band edge isn't well defined.", "r²SCAN": -0.31}, {"member": "V", "note": "In HSE06, r²SCAN, TASK and LAK it has a moment. In TASK a band edge isn't well defined. In LAK it mixes so much with the band that its mass is rough.", "r²SCAN": 1.66}, {"member": "Mn", "note": "In HSE06, r²SCAN, TASK and LAK it has a moment. In r²SCAN, TASK and LAK its carriers are neither clearly free nor clearly bound. In HSE06, r²SCAN, TASK and LAK a band edge isn't well defined.", "r²SCAN": 0.6}, {"member": "Zn", "note": "In HSE06, r²SCAN, TASK and LAK its effect on the Fermi level is uncertain. In TASK and LAK it mixes so much with the band that its mass is rough.", "r²SCAN": -0.23}, {"member": "Ga", "r²SCAN": 0.19}, {"member": "Se", "note": "In HSE06, r²SCAN, TASK and LAK its carriers are neither clearly free nor clearly bound. In HSE06, r²SCAN, TASK and LAK a band edge isn't well defined.", "r²SCAN": 1.49}, {"member": "Cd", "note": "In HSE06 and LAK it has a moment. In HSE06 and LAK its carriers are neither clearly free nor clearly bound. In HSE06 and LAK a band edge isn't well defined.", "r²SCAN": 2.87}, {"member": "In", "r²SCAN": 3.58}, {"member": "Sn", "r²SCAN": 3.54}, {"member": "Sb", "r²SCAN": 2.82}, {"member": "Tl", "r²SCAN": 3.85}, {"member": "Pb", "r²SCAN": 4.61}, {"member": "Bi", "note": "In TASK and LAK it mixes so much with the band that its mass is rough.", "r²SCAN": 4.41}]}, {"quantity": "the scattering potential for holes, in eV Å³", "methods_and_checks": ["Plane-wave PAW calculations in VASP 6.6.1 (our patched build) of ordered supercells with the undoped lattice, on r²SCAN's structures (with rVV10 in a layered host), with no spin–orbit coupling. Our own script unfolds their bands onto the host's. The array folds host states near the valence edge onto each other, and the dopant's self-consistent potential mixes them. The scattering potential is the root-mean-square matrix element between those that first become nearly level, about 0.34 eV from the edge and 0.57 Å⁻¹ apart, times the cell's volume. Where a second band is nearly level at the same wavevector, the mean includes the element with it too, which may be zero by symmetry. In the Born approximation the rate of scattering between them goes as its square. It isn't a mobility, and says nothing of scattering between other states. It's left out where the dopant mixes them strongly with further levels. It hasn't been checked against measurements."], "members": [{"member": "Be", "HSE06": 86.0, "r²SCAN": 80.0, "TASK": 93.0, "LAK": 87.0}, {"member": "B", "HSE06": 44.0, "r²SCAN": 42.0, "TASK": 44.0, "LAK": 42.0}, {"member": "Al", "HSE06": 62.0, "r²SCAN": 61.0, "TASK": 68.0, "LAK": 64.0}, {"member": "V", "note": "In HSE06, r²SCAN, TASK and LAK it has a moment. In TASK a band edge isn't well defined. In LAK it mixes so much with the band that its mass is rough.", "HSE06": 77.0}, {"member": "Zn", "note": "In HSE06, r²SCAN, TASK and LAK its effect on the Fermi level is uncertain. In TASK and LAK it mixes so much with the band that its mass is rough.", "HSE06": 160.0, "r²SCAN": 140.0, "TASK": 160.0, "LAK": 150.0}, {"member": "Ga", "HSE06": 60.0, "r²SCAN": 58.0, "TASK": 64.0, "LAK": 62.0}, {"member": "In", "HSE06": 110.0, "r²SCAN": 110.0, "TASK": 120.0, "LAK": 120.0}, {"member": "Tl", "HSE06": 130.0, "r²SCAN": 130.0, "TASK": 140.0, "LAK": 140.0}], "agreement": {"margin": 10.0, "all methods": {"on_each_member's_sign": {"agree": 7, "disagree": 0}, "on_each_pair's_order": {"agree": 19, "disagree": 0, "too_close_to_tell": 2}}, "r²SCAN against HSE06": {"on_each_member's_sign": {"agree": 7, "disagree": 0}, "on_each_pair's_order": {"agree": 19, "disagree": 0, "too_close_to_tell": 2}, "mean_difference": -4.43, "mean_absolute_difference_as_percent_of_the_mean_size": 4.8, "mean_absolute_difference_in_changes_between_members_as_percent_of_their_mean_size": 13.6}, "TASK against HSE06": {"on_each_member's_sign": {"agree": 7, "disagree": 0}, "on_each_pair's_order": {"agree": 20, "disagree": 0, "too_close_to_tell": 1}, "mean_difference": 5.29, "mean_absolute_difference_as_percent_of_the_mean_size": 5.7, "mean_absolute_difference_in_changes_between_members_as_percent_of_their_mean_size": 9.9}, "LAK against HSE06": {"on_each_member's_sign": {"agree": 7, "disagree": 0}, "on_each_pair's_order": {"agree": 19, "disagree": 0, "too_close_to_tell": 2}, "mean_difference": 1.86, "mean_absolute_difference_as_percent_of_the_mean_size": 5.7, "mean_absolute_difference_in_changes_between_members_as_percent_of_their_mean_size": 15.9}}}, {"quantity": "the gap between the cell's own filled and empty bands, at the undoped lattice, in eV", "methods_and_checks": ["Plane-wave PAW calculations in VASP 6.6.1 (our patched build) of ordered supercells with the undoped lattice, on r²SCAN's structures (with rVV10 in a layered host), with no spin–orbit coupling. Our own script unfolds their bands onto the host's. It's over the k-points that were run, and counts the dopant's own bands. It's negative where they overlap, and isn't given where the carriers are clearly free or a band is partly filled."], "members": [{"member": "C", "note": "In HSE06, r²SCAN, TASK and LAK other states lie between the host's edges, so the cell's own gap is narrower.", "HSE06": 0.968, "r²SCAN": 0.621, "TASK": 0.971, "LAK": 0.951}, {"member": "N", "note": "It lowers its site's symmetry to the point group 3m. In HSE06, r²SCAN, TASK and LAK it has a moment. In HSE06, r²SCAN, TASK and LAK a band edge isn't well defined.", "HSE06": 0.492, "r²SCAN": 0.203, "TASK": 0.5, "LAK": 0.503}, {"member": "O", "note": "It lowers its site's symmetry to the point group mm2. In r²SCAN and TASK a band edge isn't well defined. In HSE06 and LAK other states lie between the host's edges, so the cell's own gap is narrower.", "HSE06": 0.405, "r²SCAN": 0.131, "TASK": 0.249, "LAK": 0.296}, {"member": "Mg", "note": "In HSE06, r²SCAN, TASK and LAK it has a moment. In HSE06, r²SCAN, TASK and LAK its carriers are neither clearly free nor clearly bound. In HSE06, r²SCAN, TASK and LAK a band edge isn't well defined.", "HSE06": -0.326}, {"member": "S", "note": "Another site or form lies close, and the other methods might prefer it. In HSE06, r²SCAN, TASK and LAK its carriers are neither clearly free nor clearly bound. In HSE06, r²SCAN, TASK and LAK a band edge isn't well defined.", "HSE06": 0.044, "TASK": -0.095, "LAK": -0.05}, {"member": "V", "note": "In HSE06, r²SCAN, TASK and LAK it has a moment. In TASK a band edge isn't well defined. In LAK it mixes so much with the band that its mass is rough."}, {"member": "Mn", "note": "In HSE06, r²SCAN, TASK and LAK it has a moment. In r²SCAN, TASK and LAK its carriers are neither clearly free nor clearly bound. In HSE06, r²SCAN, TASK and LAK a band edge isn't well defined.", "HSE06": -0.456}, {"member": "Zn", "note": "In HSE06, r²SCAN, TASK and LAK its effect on the Fermi level is uncertain. In TASK and LAK it mixes so much with the band that its mass is rough."}, {"member": "Se", "note": "In HSE06, r²SCAN, TASK and LAK its carriers are neither clearly free nor clearly bound. In HSE06, r²SCAN, TASK and LAK a band edge isn't well defined.", "HSE06": 0.034, "TASK": -0.075, "LAK": -0.061}, {"member": "Cd", "note": "In HSE06 and LAK it has a moment. In HSE06 and LAK its carriers are neither clearly free nor clearly bound. In HSE06 and LAK a band edge isn't well defined.", "HSE06": -0.396}, {"member": "Sn", "HSE06": 1.067, "r²SCAN": 0.75, "TASK": 1.077, "LAK": 1.087}, {"member": "Pb", "HSE06": 1.035, "r²SCAN": 0.715, "TASK": 1.011, "LAK": 1.056}, {"member": "Bi", "note": "In TASK and LAK it mixes so much with the band that its mass is rough."}], "agreement": {"margin": 0.01, "all methods": {"on_each_member's_sign": {"agree": 5, "disagree": 2}, "on_each_pair's_order": {"agree": 20, "disagree": 1}}, "TASK against HSE06": {"on_each_member's_sign": {"agree": 5, "disagree": 2}, "on_each_pair's_order": {"agree": 20, "disagree": 0, "too_close_to_tell": 1}, "mean_difference": -0.0581, "mean_absolute_difference_as_percent_of_the_mean_size": 11.1, "mean_absolute_difference_in_changes_between_members_as_percent_of_their_mean_size": 16.0}, "LAK against HSE06": {"on_each_member's_sign": {"agree": 5, "disagree": 2}, "on_each_pair's_order": {"agree": 20, "disagree": 0, "too_close_to_tell": 1}, "mean_difference": -0.0376, "mean_absolute_difference_as_percent_of_the_mean_size": 9.1, "mean_absolute_difference_in_changes_between_members_as_percent_of_their_mean_size": 12.8}, "r²SCAN against HSE06": {"on_each_member's_sign": {"agree": 5, "disagree": 0}, "on_each_pair's_order": {"agree": 10, "disagree": 0}, "mean_difference": -0.309, "mean_absolute_difference_as_percent_of_the_mean_size": 39.0, "mean_absolute_difference_in_changes_between_members_as_percent_of_their_mean_size": 9.5}}}, {"quantity": "the scattering potential for electrons, in eV Å³", "methods_and_checks": ["Plane-wave PAW calculations in VASP 6.6.1 (our patched build) of ordered supercells with the undoped lattice, on r²SCAN's structures (with rVV10 in a layered host), with no spin–orbit coupling. Our own script unfolds their bands onto the host's. The array folds host states near the conduction edge onto each other, and the dopant's self-consistent potential mixes them. The scattering potential is the root-mean-square matrix element between those that first become nearly level, about 0.04 eV from the edge and 0.57 Å⁻¹ apart, times the cell's volume. Where a second band is nearly level at the same wavevector, the mean includes the element with it too, which may be zero by symmetry. In the Born approximation the rate of scattering between them goes as its square. It isn't a mobility, and says nothing of scattering between other states. It's left out where the dopant mixes them strongly with further levels. It hasn't been checked against measurements."], "members": [{"member": "C", "note": "In HSE06, r²SCAN, TASK and LAK other states lie between the host's edges, so the cell's own gap is narrower.", "HSE06": 42.0, "r²SCAN": 43.0, "TASK": 64.0, "LAK": 41.0}, {"member": "O", "note": "It lowers its site's symmetry to the point group mm2. In r²SCAN and TASK a band edge isn't well defined. In HSE06 and LAK other states lie between the host's edges, so the cell's own gap is narrower.", "HSE06": 12.0, "r²SCAN": 16.0, "TASK": 22.0, "LAK": 13.0}, {"member": "P", "HSE06": 9.0, "r²SCAN": 6.0, "TASK": 9.0, "LAK": 4.0}, {"member": "Mn", "note": "In HSE06, r²SCAN, TASK and LAK it has a moment. In r²SCAN, TASK and LAK its carriers are neither clearly free nor clearly bound. In HSE06, r²SCAN, TASK and LAK a band edge isn't well defined.", "HSE06": 21.0}, {"member": "Sn", "HSE06": 12.0, "r²SCAN": 12.0, "TASK": 14.0, "LAK": 11.0}, {"member": "Sb", "HSE06": 3.0, "r²SCAN": 4.0, "LAK": 3.0}, {"member": "Pb", "LAK": 4.0}, {"member": "Bi", "note": "In TASK and LAK it mixes so much with the band that its mass is rough.", "HSE06": 28.0, "r²SCAN": 26.0, "TASK": 40.0, "LAK": 34.0}], "agreement": {"margin": 10.0, "all methods": {"on_each_member's_sign": {"agree": 4, "disagree": 0, "too_close_to_tell": 2}, "on_each_pair's_order": {"agree": 7, "disagree": 0, "too_close_to_tell": 8}}, "LAK against HSE06": {"on_each_member's_sign": {"agree": 4, "disagree": 0, "too_close_to_tell": 2}, "on_each_pair's_order": {"agree": 8, "disagree": 0, "too_close_to_tell": 7}, "mean_difference": 0.0, "mean_absolute_difference_as_percent_of_the_mean_size": 13.2, "mean_absolute_difference_in_changes_between_members_as_percent_of_their_mean_size": 24.6}, "r²SCAN against HSE06": {"on_each_member's_sign": {"agree": 4, "disagree": 0, "too_close_to_tell": 2}, "on_each_pair's_order": {"agree": 8, "disagree": 0, "too_close_to_tell": 7}, "mean_difference": 0.167, "mean_absolute_difference_as_percent_of_the_mean_size": 10.4, "mean_absolute_difference_in_changes_between_members_as_percent_of_their_mean_size": 17.9}, "TASK against HSE06": {"on_each_member's_sign": {"agree": 4, "disagree": 0, "too_close_to_tell": 1}, "on_each_pair's_order": {"agree": 7, "disagree": 0, "too_close_to_tell": 3}, "mean_difference": 9.2, "mean_absolute_difference_as_percent_of_the_mean_size": 44.7, "mean_absolute_difference_in_changes_between_members_as_percent_of_their_mean_size": 65.9}}}, {"quantity": "the Fermi level's depth into the conduction band, in eV", "methods_and_checks": ["Plane-wave PAW calculations in VASP 6.6.1 (our patched build) of ordered supercells with the undoped lattice, on r²SCAN's structures (with rVV10 in a layered host), with no spin–orbit coupling. Our own script unfolds their bands onto the host's. The rise of the absorption edge, or of the Fermi level over the valence edge, missed our check: for 10 donors in oxides and GaN, HSE06's was always above the measured one, by a median of 0.24 eV, or 82%, and the meta-GGAs' by 0.23 to 0.29 eV. It had the right order in 39 of the 41 pairs of one lab's samples that differ by over 0.05 eV. Between two shapes of cell, for 120 donors and acceptors in r²SCAN, the dopant's effect on the Fermi level differed by a median of 0.006 eV (2% of its depth), and for one in ten by over 0.04 eV (9%). Its effect on the mass differed by under 4% of the mass for nine in ten."], "members": [{"member": "P", "HSE06": 0.231, "r²SCAN": 0.22, "TASK": 0.224, "LAK": 0.21}, {"member": "Sb", "HSE06": 0.237, "r²SCAN": 0.228, "TASK": 0.23, "LAK": 0.22}, {"member": "Bi", "note": "In TASK and LAK it mixes so much with the band that its mass is rough.", "HSE06": 0.221, "r²SCAN": 0.213, "TASK": 0.21, "LAK": 0.2}], "agreement": {"margin": 0.03, "all methods": {"on_each_member's_sign": {"agree": 3, "disagree": 0}, "on_each_pair's_order": {"agree": 0, "disagree": 0, "too_close_to_tell": 3}}, "r²SCAN against HSE06": {"on_each_member's_sign": {"agree": 3, "disagree": 0}, "on_each_pair's_order": {"agree": 0, "disagree": 0, "too_close_to_tell": 3}, "mean_difference": -0.00933, "mean_absolute_difference_as_percent_of_the_mean_size": 4.1, "mean_absolute_difference_in_changes_between_members_as_percent_of_their_mean_size": null}, "TASK against HSE06": {"on_each_member's_sign": {"agree": 3, "disagree": 0}, "on_each_pair's_order": {"agree": 0, "disagree": 0, "too_close_to_tell": 3}, "mean_difference": -0.00833, "mean_absolute_difference_as_percent_of_the_mean_size": 3.6, "mean_absolute_difference_in_changes_between_members_as_percent_of_their_mean_size": null}, "LAK against HSE06": {"on_each_member's_sign": {"agree": 3, "disagree": 0}, "on_each_pair's_order": {"agree": 0, "disagree": 0, "too_close_to_tell": 3}, "mean_difference": -0.0197, "mean_absolute_difference_as_percent_of_the_mean_size": 8.6, "mean_absolute_difference_in_changes_between_members_as_percent_of_their_mean_size": null}}}, {"quantity": "the electrons' optical mass, in free electron masses", "methods_and_checks": ["Plane-wave PAW calculations in VASP 6.6.1 (our patched build) of ordered supercells with the undoped lattice, on r²SCAN's structures (with rVV10 in a layered host), with no spin–orbit coupling. Our own script unfolds their bands onto the host's. The masses missed our check against measured plasma energies: for 10 pairs of host and dopant, HSE06's median error was 32%, and the meta-GGAs' 19 to 34%. In HSE06, Mo in In₂O₃ got no mass, and counts as a miss. P in Ge was within 1%, Sn in In₂O₃ about 10% too light, C in GaAs 45% too heavy, and Nb in SrTiO₃ 65% too light. Two labs' masses for Al in ZnO themselves differ by a factor of 1.8. Between two shapes of cell, for 120 donors and acceptors in r²SCAN, the dopant's effect on the Fermi level differed by a median of 0.006 eV (2% of its depth), and for one in ten by over 0.04 eV (9%). Its effect on the mass differed by under 4% of the mass for nine in ten."], "members": [{"member": "P", "HSE06": 0.369, "r²SCAN": 0.385, "TASK": 0.369, "LAK": 0.396}, {"member": "Sb", "HSE06": 0.354, "r²SCAN": 0.368, "TASK": 0.349, "LAK": 0.376}, {"member": "Bi", "note": "In TASK and LAK it mixes so much with the band that its mass is rough.", "HSE06": 0.344, "r²SCAN": 0.36, "TASK": 0.342, "LAK": 0.371}], "agreement": {"margin": 0.03, "all methods": {"on_each_member's_sign": {"agree": 3, "disagree": 0}, "on_each_pair's_order": {"agree": 0, "disagree": 0, "too_close_to_tell": 3}}, "r²SCAN against HSE06": {"on_each_member's_sign": {"agree": 3, "disagree": 0}, "on_each_pair's_order": {"agree": 0, "disagree": 0, "too_close_to_tell": 3}, "mean_difference": 0.0153, "mean_absolute_difference_as_percent_of_the_mean_size": 4.3, "mean_absolute_difference_in_changes_between_members_as_percent_of_their_mean_size": null}, "TASK against HSE06": {"on_each_member's_sign": {"agree": 3, "disagree": 0}, "on_each_pair's_order": {"agree": 0, "disagree": 0, "too_close_to_tell": 3}, "mean_difference": -0.00233, "mean_absolute_difference_as_percent_of_the_mean_size": 0.7, "mean_absolute_difference_in_changes_between_members_as_percent_of_their_mean_size": null}, "LAK against HSE06": {"on_each_member's_sign": {"agree": 3, "disagree": 0}, "on_each_pair's_order": {"agree": 0, "disagree": 0, "too_close_to_tell": 3}, "mean_difference": 0.0253, "mean_absolute_difference_as_percent_of_the_mean_size": 7.1, "mean_absolute_difference_in_changes_between_members_as_percent_of_their_mean_size": null}}}, {"quantity": "the electrons' optical mass over that of the undoped host's rigid bands with as many, less one, in %", "methods_and_checks": ["Plane-wave PAW calculations in VASP 6.6.1 (our patched build) of ordered supercells with the undoped lattice, on r²SCAN's structures (with rVV10 in a layered host), with no spin–orbit coupling. Our own script unfolds their bands onto the host's. Between two shapes of cell, for 120 donors and acceptors in r²SCAN, the dopant's effect on the Fermi level differed by a median of 0.006 eV (2% of its depth), and for one in ten by over 0.04 eV (9%). Its effect on the mass differed by under 4% of the mass for nine in ten."], "members": [{"member": "P", "HSE06": 3.0, "r²SCAN": 5.0, "TASK": 5.0, "LAK": 6.0}, {"member": "Sb", "HSE06": -1.0, "r²SCAN": 0.0, "TASK": -1.0, "LAK": 0.0}, {"member": "Bi", "note": "In TASK and LAK it mixes so much with the band that its mass is rough.", "HSE06": -4.0, "r²SCAN": -2.0, "TASK": -2.0, "LAK": -1.0}], "agreement": {"margin": 8.0, "all methods": {"on_each_member's_sign": {"agree": 0, "disagree": 0, "too_close_to_tell": 3}, "on_each_pair's_order": {"agree": 0, "disagree": 0, "too_close_to_tell": 3}}, "r²SCAN against HSE06": {"on_each_member's_sign": {"agree": 0, "disagree": 0, "too_close_to_tell": 3}, "on_each_pair's_order": {"agree": 0, "disagree": 0, "too_close_to_tell": 3}, "mean_difference": 1.67, "mean_absolute_difference_as_percent_of_the_mean_size": null, "mean_absolute_difference_in_changes_between_members_as_percent_of_their_mean_size": null}, "TASK against HSE06": {"on_each_member's_sign": {"agree": 0, "disagree": 0, "too_close_to_tell": 3}, "on_each_pair's_order": {"agree": 0, "disagree": 0, "too_close_to_tell": 3}, "mean_difference": 1.33, "mean_absolute_difference_as_percent_of_the_mean_size": null, "mean_absolute_difference_in_changes_between_members_as_percent_of_their_mean_size": null}, "LAK against HSE06": {"on_each_member's_sign": {"agree": 0, "disagree": 0, "too_close_to_tell": 3}, "on_each_pair's_order": {"agree": 0, "disagree": 0, "too_close_to_tell": 3}, "mean_difference": 2.33, "mean_absolute_difference_as_percent_of_the_mean_size": null, "mean_absolute_difference_in_changes_between_members_as_percent_of_their_mean_size": null}}}]}